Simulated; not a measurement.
{"fragment": "CCF3", "formula": "C2F3", "covered_by": "O*, 6 in the cell, or 5.8 a nm²", "face": "Ir(111)", "about": "Part of a network of reactions for the thermal atomic layer deposition of Ir on itself. The slab was cut from the crystal at rev-vdW-DF2's lattice (a = 3.859 Å), and is 11.1 Å thick, with its lowest 67% of atoms held. In rev-vdW-DF2's tests of this slab with Cl, CO and an adatom, a finer k-mesh than the energies' moved an energy of adsorption by up to 0.02 eV (1.0%), a wider cell (where the site was the same) by 0.05 eV (2.3%), and more held layers by 0.06 eV (2.9%), where the percentages are of those energies' mean size.", "method": "Plane-wave PAW DFT in our DFT code. rev-vdW-DF2 made the structures and vibrations, from starts that learned potentials proposed, and r²SCAN+rVV10, optB88-vdW and RPBE are single points on those structures. optB88-vdW is close kin to rev-vdW-DF2, so their agreement shows little. RPBE has no dispersion, so it binds large fragments too weakly, to the slab and to each other. A star marks what is adsorbed. Energies are electronic, with no zero-point energy unless they say so. PET-MAD ran with D3 dispersion. The slab is Ir96, with its lowest 64 atoms held, in a cell of 1.03 nm² by 27.5 Å, with a dipole correction. Its k-mesh is 2×2 shifted for structures and 3×3 shifted for energies, which are extrapolated from a Gaussian smearing of 0.2 eV. Each energy had a search for lower electronic states. rev-vdW-DF2's also tested for a magnet, and the other methods have spin only where it found one. In a bond or a structure the slab's atoms are marked (s) and the layer's (l), and z is from the slab's highest atom under the layer alone. Atoms count as bonded within 1.22 times the sum of their covalent radii plus 0.1 Å, and hollows of different stacking aren't told apart. Wavenumbers are with the slab held still, so by the reduced mass the stretch of a bond to one of its atoms is too low, by up to about half where that atom is much the lighter. The layer is held still too, so the stretch of a heavy atom's bond to one of its light atoms can be several times too low. The layer's copies are spectators, and whatever the equation names is added to them. Every structure has that same count, which stay whole on the slab but are arranged anew, and its energy is taken against the layer alone, as its own search arranged it, which needn't be the lowest way. What is added can squeeze the spectators into the rest of a small cell, which can cost more than on a wide face at this coverage. Only a metal atom that is added, bare or in a complex, may bond to spectators, and not if one of its ligands is their like. Any other bond to one counts as another species, and so as another step. Whether such a layer would form, or last at a process's temperature, isn't tested here.", "the_layer_alone_in_rev-vdW-DF2": {"copies_by_their_bonds": {"O to 3 Ir": 6}}, "known_errors": ["Against 9 binding energies of H, O and small molecules on Ru, Rh and Ir, derived from measurements, the mean absolute error was 0.33 eV (29% of the mean size) in rev-vdW-DF2, 0.49 (43%) in r²SCAN+rVV10, 0.33 (29%) in optB88-vdW and 0.29 (25%) in RPBE. In rev-vdW-DF2, all of them were too strong. RPBE's error is mostly that of NH₃ and two alkanes, which it binds too weakly or not at all. In rev-vdW-DF2, 7 differences between them of over 0.2 eV (0.61 on average) were 25% off, and 100% had the right sign. So rev-vdW-DF2 missed our pass mark (0.2 eV and 25%, with differences under 50% off and 85% right in sign). Trends between faces are barely tested. No measured case had a halogen, a precursor or a large ligand, or was on Mo or a compound.", "That check is of clean faces. Among spectators only two values were checked, water's binding among O on Ru and CO's barrier to burning among O on Rh (with 0.44 of a layer, against the measured 0.5), and the mean absolute error was 0.18 eV (20% of the mean size) in rev-vdW-DF2, 0.33 (37%) in r²SCAN+rVV10, 0.18 (21%) in optB88-vdW and 0.27 (30%) in RPBE. These are too few for a pass.", "A lower arrangement may exist. A fragment that is no step's reactant has seldom had such a start.", "Of 161 random states and tops on covered faces, a search twice as long from another seed found one lower by over 0.1 eV for 29 (18%), by 1.12 eV at most, and only a higher one for 25. It found one for 1 of the 2 that had none.", "In 14 random cases with no spin in the narrower cells, VASP's r²SCAN+rVV10 gave the saddles' heights over their two ends within 0.008 eV of this program's on average (1.0% of their mean size), and 0.04 eV at worst."], "search": "The learned potential PET-MAD relaxed 72 starts, and then 32 changes to the lowest. Some were set aside, as it bonded to a spectator (8 starts); it broke up (1 start). Another learned potential relaxed the lowest again. DFT relaxed 3 of the proposed structures.", "reaction": "2 CH4(g) + 3 HF(g) → CCF3* + 5.5 H2(g)", "its_energy_eV": {"covered": {"rev-vdW-DF2": 3.23, "r²SCAN+rVV10": 3.28, "optB88-vdW": 3.2, "RPBE": 4.44, "range": "1.24 eV, 35% of their mean size (0.08 eV without RPBE)", "signs": "agree"}, "clean": {"rev-vdW-DF2": 2.75, "r²SCAN+rVV10": 2.79, "optB88-vdW": 2.72, "RPBE": 3.89}}, "rise_from_the_clean_face_eV": {"rev-vdW-DF2": 0.48, "r²SCAN+rVV10": 0.49, "optB88-vdW": 0.48, "RPBE": 0.55, "range": "0.07 eV, 14% of their mean size (0.01 eV without RPBE)", "signs": "agree"}, "in_rev-vdW-DF2": {"bonded": "C to 3 Ir", "bonded_on_the_clean_face": "C to 3 Ir", "bonds_to_the_slab_Å": {"C1–Ir(s)": [2.01, 2.02, 2.02]}, "own_bonds_Å": {"C1–C2": 1.51, "C2–F3": 1.35, "C2–F4": 1.35, "C2–F5": 1.35}, "bader_charge_e": -0.43, "bader_charges_e": {"C1": -0.35, "C2": 1.78, "F3": -0.62, "F4": -0.62, "F5": -0.62}, "work_function_eV": {"the_layer_alone": 6.13, "with_it": 6.4}, "wavenumbers_cm-1": "34 56 57 205 248 250 478 480 614 617 675 929 1075 1077 1181", "to_the_nearest_spectators_Å": ["F5–O(l) 3.53", "F3–O(l) 3.53", "F4–O(l) 3.60"], "structure_Å": "C1 0.00 0.00 1.17; C2 0.01 0.01 2.68; F3 0.02 -1.25 3.17; F4 1.11 0.65 3.15; F5 -1.08 0.64 3.17; Ir(s) -1.39 -0.80 -0.07; Ir(s) 1.37 -0.78 -0.08; Ir(s) 0.01 1.58 -0.08; O(l) -2.66 3.12 1.23; O(l) 1.37 -3.87 1.23; O(l) 2.79 3.20 1.23"}, "run_times": ["a search for a fragment's layers with the learned potential PET-MAD (114 atoms): 1,346 s on 16 vCPUs (AMD EPYC).", "anneals by molecular dynamics, and relaxations with a learned potential, and not DFT (102 atoms): 136 s on one shared H100.", "relaxations with a learned potential, and not DFT, 2 runs (102 to 107 atoms): 1 to 2 s each on one shared H100.", "rev-vdW-DF2 relaxation of a slab in our DFT code, 7 runs (102 to 107 atoms): 75 to 139 s each on 16 vCPUs (AMD EPYC).", "rev-vdW-DF2 single point on a slab in our DFT code, with a search for lower electronic states, 3 runs (102 to 107 atoms): 43 to 1,016 s each on 16 vCPUs (AMD EPYC, Intel Xeon).", "a search for a fragment's poses with the learned potential PET-MAD (101 atoms): 538 s on 16 vCPUs (AMD EPYC).", "a search for a fragment's poses among spectators with the learned potential PET-MAD (107 atoms): 570 s on 16 vCPUs (Intel Xeon).", "r²SCAN+rVV10 single point on a slab in our DFT code, with a search for lower electronic states, 2 runs (102 to 107 atoms): 228 to 601 s each on 16 vCPUs (AMD EPYC, Intel Xeon).", "optB88-vdW single point on a slab in our DFT code, with a search for lower electronic states, 2 runs (102 to 107 atoms): 60 to 86 s each on 16 vCPUs (AMD EPYC).", "RPBE single point on a slab in our DFT code, with a search for lower electronic states, 2 runs (102 to 107 atoms): 61 to 138 s each on 16 vCPUs (AMD EPYC, Intel Xeon).", "rev-vdW-DF2 force constants of an adsorbate by finite differences in our DFT code (107 atoms): 1,775 s on 16 vCPUs (Intel Xeon)."]}